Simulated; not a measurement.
{"subject": "A step of wet etching: the Ga–N bond of GaCl₂(H₂O)–NHGa(OH)₂(H₂O), attacked in water by H₂O₂, keeping its O–O bond, with 3 further water molecules", "context": "The cluster is a free molecule that stands for one site of GaN, with no lattice to hold it. A metal starts with at most four neighbours here, fewer than it has in many solids, and so may react far more easily than its film. Its levels include its uptake of water, which is taken to be fast, so they aren't like for like with a nonmetal's. It can take up only the case's own few waters, which it shares with any second metal, so it may still have too few. The etchant is met in peroxide baths. Clusters and etchants are crossed systematically, so this needn't be a workable etch, and one step's rate isn't a film's etch rate.", "cluster_smiles": "[OH][Ga]([OH])(<-[OH2])[NH:2][Ga:1](<-[OH2])([Cl])[Cl]", "etchant_smiles": "[OH:3]O", "numbered_atoms": "1 is the centre, 2 leaves it, and 3 or an atom like it attacks. Protons on N, O, S and halogens are free to move, so the names are of the starting forms.", "total_charge": 0, "method": {"search": "A learned potential (OrbMol-v2), with a correction for the solvent that we fitted to DFT, searched at random for the complexes, intermediates and saddles, with protons passing directly or by way of the other molecules. It kept only paths on which the named etchant breaks the named bond, though a water may bind the centre too, and which leave the cluster's other bonds whole. So an attack by another of the molecules, on another bond or on a capping group may be faster. It also left out structures with a further bridge to a metal, which can be much lower. Most of that search ran on a quicker network that we taught to copy the potential, which then refined the lowest. A second search tried more of the waters on each metal, and other ways of sharing them and their protons, at the minima and saddles of the likelier paths, and a third did so again at those that then seemed to decide the barrier. DFT converged those that seemed clearly lower, and ωB97M-V chose among them. B3LYP-D4 binds each of a metal's ligands about 10 kJ/mol more weakly than ωB97M-V. That, and its liking for H₃O⁺, were then allowed for in choosing those forms, the paths and the side wells. All structures are closed shells, so no path by way of radicals, or of the solid's own electrons and holes, was searched.", "structures_and_vibrations": "B3LYP-D4 in PySCF, in a C-PCM continuum of water with SMD's radii (but at least 2 Å for metals), then converged the lowest candidates, followed each saddle downhill to both its ends by relaxations in short steps, and gave the vibrations, by differences of its forces. Its basis is def2-SVP on H to F, and def2-TZVP on heavier atoms without the main groups' f functions, with diffuse functions on N, chalcogens and halogens. Every structure, vibration and energy here is from DFT or beyond. ", "energies": "Final energies are single points by PySCF, in the def2-TZVPD basis with density fitting, in SMD's continuum of water at 25 °C, with SMD18's radii for Br and I and at least 2 Å for each metal. Elements past Kr have def2's scalar-relativistic core potentials, and there is no other relativity, no spin–orbit coupling and no counterpoise correction. The second continuum is C-PCM, with 1.2 times the van der Waals radii (1.32 Å for H, and at least 2.4 Å for metals) and no surface tensions. The values in a vacuum are on the same structures. There most ions with two or more negative charges don't bind their last electrons, which only the basis holds in. CCSD(T) is a composite estimate of its basis limit in a vacuum, with ωB97M-V's solvation energy added: Hartree–Fock in quadruple zeta, MP2's correlation extrapolated from triple and quadruple zeta (both by PySCF), and Psi4's DLPNO-CCSD(T) less its local MP2 in triple zeta, with its normal cut-offs, but for a tight one on pairs and looser ones on triples. The bases are jun-cc-pV(n+d)Z for H, B to F and Al to Cl, cc-pwCVnZ for the d block, and aug-cc-pwCVnZ less its highest diffuse shell for the heavier p block, with core potentials from Cu on. The d block's outer cores and the heavier p block's d shells are correlated, and other cores are frozen. On 14 small reactions of ours, the local approximation was 0.014 eV (0.6% of their mean size) from canonical CCSD(T) on average, and at most 0.04 eV (3%), and bound every complex a little too weakly.", "charges_and_bond_orders": "Charges, Wiberg's bond orders (both in intrinsic atomic orbitals) and frontier levels are ωB97M-V's in SMD. Atoms are numbered by their lines in that point's own structure, and angles are in degrees.", "free_energies": "A free energy adds to each method's energy the zero-point and thermal terms of a rigid rotor and harmonic oscillator, with Grimme's free-rotor entropy for soft modes, at 1 mol/L. Each state is the lowest arrangement that was found for it, with no symmetry number or entropy of conformers, so values are for one bond. Changes of conformer and of hydrogen bonds, the moves of protons away from an intermediate's centre or within the reactants' and products' complexes, and a metal's uptake of water are all taken to be fast.", "barriers_and_rates": "The barrier is the largest rise in free energy along the path, from the separate reactants, their complex, or any intermediate that is reached before that rise's top. B3LYP-D4, with estimated thermal terms, judges which minima off the path are so reached. But where such a minimum seemed deep enough to raise the barrier, and its way in lay within about 30 kJ/mol of that top, ωB97M-V at 25 °C settles it for all methods. Every method's barrier is along the path that is lowest by ωB97M-V, which needn't be its own lowest. Rates are Eyring's, with no tunnelling or recrossing. The continuum is that of pure water at 25 °C at every temperature, which is a rough stand-in for a hot or concentrated bath, and its own entropy is counted in the energy. Bringing molecules together costs a gas's entropy here, so a barrier from the separate reactants probably grows too fast with temperature, by roughly 15 kJ/mol in 100 K, and these rates give no reliable activation energy."}, "known_errors": "These calculations missed their check against measurements, in every method. On 31 measured rates of molecules in water, ωB97M-V's barriers are 13 kJ/mol (17%) off on average, which is over a hundredfold in rate. It orders 49 of 53 clearly different pairs of molecules' rates rightly, but its differences are about as far off as the measured ones are large. Against 19 etch rates of Si, Ge and their compounds, each taken as one site's barrier, it's 27 kJ/mol (30%) off, and orders only 16 of 21 clear pairs rightly, so it doesn't predict selectivities. Its 22 activation energies are 30 kJ/mol (51%) too low on average. No molecule tested an oxidation, fluoride's attack on Si, or any bond of Si or Ge but Si–O, and nothing tested HfO₂, ZrO₂, a low-k film or any III–V compound but AlN. For metals, ωB97M-V's barriers are 15 kJ/mol (29%) too low on average for eight exchanges on dissolved Al and Ga. Against nine etch rates of metals' oxides they are 44 (54%) too low, and order only 8 of 14 clear pairs rightly. In our own tests, three new searches in place of the one, with an earlier and less thorough way of following them up, moved 102 barriers by 4 kJ/mol (6%) on average, 13 of them by over 10, and by at most 26. Converging and vibrating the structures again in a triple-zeta basis on every atom moved 21 smaller cases' barriers by 1.2 kJ/mol (1.4%) on average, and by at most 4. The forces leave out the grid's response. Adding it, on a finer grid, moved 34 structures' free energies by 0.3 kJ/mol on average (0.4% of a typical barrier), and by at most 3.", "separate_reactants": {"about": "The zero of every level is the cluster alone at 1 mol/L, and the etchant together with its waters at 1 mol/L, each in the continuum. The cluster's form has NH₂(Ga)(Ga) and OH(Ga) in place of the named form's NH(Ga)(Ga) and OH₂(Ga), since none was found that is clearly lower by ωB97M-V. Its metal has taken up no more water there, so the other levels include any that it then binds.", "cluster": {"centre": "Ga6", "centre's_charge": 1.06, "centre's_neighbours": [{"atoms": "Ga6–N5", "group": "NH₂(Ga), which leaves", "length_ang": 1.967, "bond_order": 0.54, "charge": -0.95, "hydrogen_bonds_accepted": 0}, {"atoms": "Ga6–O7", "group": "OH", "length_ang": 1.862, "bond_order": 0.61, "charge": -0.86, "hydrogen_bonds_accepted": 1, "angle_from_the_leaving_atom": 102}, {"atoms": "Ga6–Cl8", "group": "Cl", "length_ang": 2.211, "bond_order": 0.84, "charge": -0.42, "hydrogen_bonds_accepted": 0, "angle_from_the_leaving_atom": 110}, {"atoms": "Ga6–Cl9", "group": "Cl", "length_ang": 2.213, "bond_order": 0.82, "charge": -0.42, "hydrogen_bonds_accepted": 0, "angle_from_the_leaving_atom": 109}], "highest_filled_eV": -10.791, "lowest_empty_eV": 0.265}, "etchant_with_its_waters": {"molecules": "H₂O₂ + 3 H₂O", "highest_filled_eV": -10.452}}, "mechanism": "binding first: the metal takes a new group, beside its waters or in place of one, and the bond breaks afterwards", "lowest_path_found": [{"point": "the reactants' complex", "molecules": "Ga₂H₇NO₄Cl₂ + H₂O₂ + 3 H₂O", "free_energy_at_25_C_kJ_per_mol": {"ωB97M-V": 4.6, "PBE0-D3(BJ)": -2.2, "r²SCAN-D4": -5.0, "LC-ωPBE-D3(BJ)": 4.8, "ωB97M-V in C-PCM": 2.8}, "energy_without_thermal_terms_by_ωB97M-V_kJ_per_mol": -62.6, "centre": "Ga6", "centre's_charge": 1.04, "centre's_neighbours": [{"atoms": "Ga6–N5", "group": "NH₂(Ga), which leaves", "length_ang": 1.957, "bond_order": 0.55, "charge": -0.96, "hydrogen_bonds_accepted": 0}, {"atoms": "Ga6–Cl8", "group": "Cl", "length_ang": 2.211, "bond_order": 0.84, "charge": -0.42, "hydrogen_bonds_accepted": 0, "angle_from_the_leaving_atom": 111}, {"atoms": "Ga6–Cl9", "group": "Cl", "length_ang": 2.211, "bond_order": 0.83, "charge": -0.42, "hydrogen_bonds_accepted": 0, "angle_from_the_leaving_atom": 110}, {"atoms": "Ga6–O14", "group": "OH", "length_ang": 1.871, "bond_order": 0.58, "charge": -0.84, "hydrogen_bonds_accepted": 2, "angle_from_the_leaving_atom": 102}]}, {"point": "saddle 1", "what": "Between the two ends of its descents, Ga6–O11 forms and H23 moves from O11 to O3.", "unstable_mode_per_cm": "613i", "that_mode_mostly_changes": ["O3–H23", "O11–H23"], "free_energy_at_25_C_kJ_per_mol": {"ωB97M-V": 28.5, "PBE0-D3(BJ)": 31.9, "r²SCAN-D4": 11.1, "LC-ωPBE-D3(BJ)": 39.2, "ωB97M-V in C-PCM": 18.3}, "energy_without_thermal_terms_by_ωB97M-V_kJ_per_mol": -41.7, "centre": "Ga6", "centre's_charge": 1.02, "centre's_neighbours": [{"atoms": "Ga6–N5", "group": "NH₂(Ga), which leaves", "length_ang": 1.993, "bond_order": 0.51, "charge": -0.94, "hydrogen_bonds_accepted": 0}, {"atoms": "Ga6–Cl8", "group": "Cl", "length_ang": 2.269, "bond_order": 0.75, "charge": -0.44, "hydrogen_bonds_accepted": 1, "angle_from_the_leaving_atom": 112}, {"atoms": "Ga6–Cl9", "group": "Cl", "length_ang": 2.335, "bond_order": 0.67, "charge": -0.53, "hydrogen_bonds_accepted": 0, "angle_from_the_leaving_atom": 94}, {"atoms": "Ga6–O11", "group": "OH(O)", "length_ang": 2.231, "bond_order": 0.28, "charge": -0.45, "hydrogen_bonds_accepted": 0, "angle_from_the_leaving_atom": 90}, {"atoms": "Ga6–O14", "group": "OH", "length_ang": 1.867, "bond_order": 0.62, "charge": -0.87, "hydrogen_bonds_accepted": 1, "angle_from_the_leaving_atom": 123}], "other_changing_bonds": [{"atoms": "O3–H23", "length_ang": 1.216, "bond_order": 0.41}, {"atoms": "O11–H23", "length_ang": 1.204, "bond_order": 0.42}]}, {"point": "intermediate 1", "what": "an intermediate with the bond whole, and a new group other than water on the metal", "molecules": "Ga₂H₇NO₅Cl₂ + 4 H₂O", "free_energy_at_25_C_kJ_per_mol": {"ωB97M-V": 3.0, "PBE0-D3(BJ)": -4.8, "r²SCAN-D4": -9.3, "LC-ωPBE-D3(BJ)": 4.0, "ωB97M-V in C-PCM": -4.2}, "energy_without_thermal_terms_by_ωB97M-V_kJ_per_mol": -62.4, "centre": "Ga6", "centre's_charge": 1.03, "centre's_neighbours": [{"atoms": "Ga6–N5", "group": "NH₂(Ga), which leaves", "length_ang": 1.957, "bond_order": 0.55, "charge": -0.95, "hydrogen_bonds_accepted": 0}, {"atoms": "Ga6–Cl8", "group": "Cl", "length_ang": 2.213, "bond_order": 0.84, "charge": -0.42, "hydrogen_bonds_accepted": 0, "angle_from_the_leaving_atom": 109}, {"atoms": "Ga6–Cl9", "group": "Cl", "length_ang": 2.212, "bond_order": 0.82, "charge": -0.42, "hydrogen_bonds_accepted": 0, "angle_from_the_leaving_atom": 111}, {"atoms": "Ga6–O10", "group": "O(O)", "length_ang": 1.883, "bond_order": 0.57, "charge": -0.53, "hydrogen_bonds_accepted": 1, "angle_from_the_leaving_atom": 111}]}, {"point": "saddle 2", "what": "Between the two ends of its descents, Ga6–N5 breaks.", "unstable_mode_per_cm": "118i", "that_mode_mostly_changes": ["N5–Ga6"], "free_energy_at_25_C_kJ_per_mol": {"ωB97M-V": 69.9, "PBE0-D3(BJ)": 78.3, "r²SCAN-D4": 57.0, "LC-ωPBE-D3(BJ)": 86.4, "ωB97M-V in C-PCM": 63.4}, "energy_without_thermal_terms_by_ωB97M-V_kJ_per_mol": -4.7, "centre": "Ga6", "centre's_charge": 1.0, "centre's_neighbours": [{"atoms": "Ga6–N5", "group": "NH₂(Ga), which leaves", "length_ang": 2.595, "bond_order": 0.19, "charge": -0.97, "hydrogen_bonds_accepted": 1}, {"atoms": "Ga6–O7", "group": "OH", "length_ang": 1.87, "bond_order": 0.6, "charge": -0.86, "hydrogen_bonds_accepted": 1, "angle_from_the_leaving_atom": 77}, {"atoms": "Ga6–Cl8", "group": "Cl", "length_ang": 2.299, "bond_order": 0.71, "charge": -0.5, "hydrogen_bonds_accepted": 0, "angle_from_the_leaving_atom": 171}, {"atoms": "Ga6–Cl9", "group": "Cl", "length_ang": 2.228, "bond_order": 0.81, "charge": -0.43, "hydrogen_bonds_accepted": 0, "angle_from_the_leaving_atom": 85}, {"atoms": "Ga6–O10", "group": "O(O)", "length_ang": 1.909, "bond_order": 0.55, "charge": -0.52, "hydrogen_bonds_accepted": 1, "angle_from_the_leaving_atom": 85}]}, {"point": "the products' complex", "molecules": "GaH₂O₃Cl₂⁻ + GaH₇NO₃⁺ + 3 H₂O", "free_energy_at_25_C_kJ_per_mol": {"ωB97M-V": -3.6, "PBE0-D3(BJ)": -9.5, "r²SCAN-D4": -17.9, "LC-ωPBE-D3(BJ)": -0.2, "ωB97M-V in C-PCM": -1.3}, "energy_without_thermal_terms_by_ωB97M-V_kJ_per_mol": -76.4, "centre": "Ga6", "centre's_charge": 1.05, "centre's_neighbours": [{"atoms": "Ga6–N5", "group": "NH₃(Ga), which leaves", "length_ang": 3.983, "bond_order": 0, "charge": -0.79, "hydrogen_bonds_accepted": 0}, {"atoms": "Ga6–O7", "group": "OH", "length_ang": 1.863, "bond_order": 0.59, "charge": -0.84, "hydrogen_bonds_accepted": 2}, {"atoms": "Ga6–Cl8", "group": "Cl", "length_ang": 2.209, "bond_order": 0.84, "charge": -0.42, "hydrogen_bonds_accepted": 0}, {"atoms": "Ga6–Cl9", "group": "Cl", "length_ang": 2.225, "bond_order": 0.79, "charge": -0.41, "hydrogen_bonds_accepted": 1}, {"atoms": "Ga6–O10", "group": "O(O)", "length_ang": 1.881, "bond_order": 0.58, "charge": -0.54, "hydrogen_bonds_accepted": 1}]}], "barrier": {"at_25_C_kJ_per_mol": {"ωB97M-V": 69.9, "PBE0-D3(BJ)": 83.1, "r²SCAN-D4": 66.3, "LC-ωPBE-D3(BJ)": 86.4, "ωB97M-V in C-PCM": 67.5}, "range_over_the_methods_kJ_per_mol": 20.1, "that_range_as_percent_of_ωB97M-V's_barrier": 29, "by_ωB97M-V_it_runs": "from the separate reactants to saddle 2", "its_parts_by_ωB97M-V_kJ_per_mol": {"energy_in_a_vacuum": -48.6, "the_continuum": 43.9, "zero_point_energy": 11.8, "thermal_enthalpy": -4.7, "minus_T_times_entropy": 67.5}, "the_same_rise_by_the_structures'_B3LYP-D4_kJ_per_mol": 72.1}, "rates": [{"celsius": 25, "barrier_by_ωB97M-V_kJ_per_mol": 69.9, "log10_of_the_rate_per_second_with_1_mol_per_L_of_etchant": {"ωB97M-V": 0.5, "PBE0-D3(BJ)": -1.8, "r²SCAN-D4": 1.2, "LC-ωPBE-D3(BJ)": -2.3, "ωB97M-V in C-PCM": 1.0}}, {"celsius": 80, "barrier_by_ωB97M-V_kJ_per_mol": 82.3, "log10_of_the_rate_per_second_with_1_mol_per_L_of_etchant": {"ωB97M-V": 0.7, "PBE0-D3(BJ)": -0.6, "r²SCAN-D4": 2.6, "LC-ωPBE-D3(BJ)": -1.7, "ωB97M-V in C-PCM": 1.7}}], "net_reaction": {"about": "That bond's reaction with the neutral reagent, between separate molecules in the continuum with no explicit water, each at 1 mol/L but for water, which is pure. The form of [OH][Ga]([OH])(<-[OH2])[NH][Ga](<-[OH2])([Cl])[Cl] that is used has NH₂(Ga)(Ga) and OH(Ga) in place of the named form's NH(Ga)(Ga) and OH₂(Ga), since none was found that is clearly lower by ωB97M-V. The form of [NH2][Ga]([OH])([OH])<-[OH2] that is used has NH₃(Ga) and OH(Ga) in place of the named form's NH₂(Ga) and OH₂(Ga), since none was found that is clearly lower by ωB97M-V. Against eight measured equilibria, ωB97M-V's net reactions are 28 kJ/mol (109%) too favourable for the four in which HF replaces a borate's OH, and 6 (47%) off on average for the rest.", "smiles": "OO + [OH][Ga]([OH])(<-[OH2])[NH][Ga](<-[OH2])([Cl])[Cl] >> O[O][Ga](<-[OH2])([Cl])[Cl] + [NH2][Ga]([OH])([OH])<-[OH2]", "free_energy_at_25_C_kJ_per_mol": {"ωB97M-V": 11.8, "PBE0-D3(BJ)": 20.1, "r²SCAN-D4": 11.1, "LC-ωPBE-D3(BJ)": 18.4, "CCSD(T)": 9.0, "ωB97M-V in C-PCM": 17.4}, "energy_without_thermal_terms_by_ωB97M-V_kJ_per_mol": 26.9}, "starts_in_the_search": 10854, "series": ["MCl₂(H₂O)–NHM(OH)₂(H₂O), in which what changes is the element M", "GaCl₂(H₂O)–NHGa(OH)₂(H₂O) with each etchant"], "structures_ang": {"the separate cluster": ["O -0.806 2.817 0.731", "Ga -0.280 1.371 -0.249", "O -0.263 1.582 -2.064", "O 1.573 0.936 0.286", "N -1.221 -0.248 0.352", "Ga -0.305 -1.973 0.116", "O 1.441 -1.564 0.618", "Cl -1.197 -3.506 1.437", "Cl -0.451 -2.572 -2.010", "H -0.575 3.653 0.298", "H -0.007 0.766 -2.522", "H -2.130 -0.288 -0.125", "H 1.878 1.396 1.087", "H -1.442 -0.135 1.349", "H 2.116 -2.152 0.248", "H 1.670 -0.081 0.448"], "the reactants' complex": ["O -2.133 1.780 0.182", "Ga -0.691 0.768 0.700", "O -0.174 0.799 2.468", "O -1.101 -1.118 0.503", "N 0.793 1.106 -0.531", "Ga 1.487 -0.408 -1.558", "O 2.937 1.595 1.432", "Cl 3.615 -0.112 -2.080", "Cl 0.256 -0.705 -3.371", "O 2.445 -1.098 1.934", "O 1.417 -1.273 2.929", "O -2.901 -1.622 -1.284", "O -3.186 0.919 -2.144", "O 1.273 -1.827 -0.358", "H -2.806 1.851 0.876", "H 0.266 1.629 2.711", "H -1.810 -1.334 -0.201", "H 0.532 1.862 -1.174", "H 1.575 1.466 0.048", "H 2.821 0.643 1.658", "H 3.834 1.656 1.070", "H 2.027 -1.452 1.097", "H 0.830 -0.469 2.788", "H -3.067 -0.730 -1.694", "H -2.524 -2.165 -1.993", "H -4.100 1.231 -2.223", "H -2.845 1.308 -1.294", "H 1.496 -2.699 -0.718", "H -0.264 -1.600 0.224"], "saddle 1": ["O -1.282 1.992 -2.418", "Ga -0.573 0.743 -1.272", "O -1.608 -0.154 0.039", "O 0.053 2.286 -0.065", "N 1.236 -0.016 -1.280", "Ga 1.831 -1.257 0.161", "O -1.108 -0.874 -2.601", "Cl 2.439 -3.281 -0.665", "Cl 3.962 -0.316 0.309", "O -0.631 -2.920 -0.882", "O -0.225 -2.117 0.255", "O 0.774 1.525 2.334", "O -1.924 1.038 2.472", "O 1.455 -0.977 1.968", "H -1.681 1.586 -3.201", "H -1.730 0.321 0.902", "H -0.603 2.993 0.043", "H 1.378 -0.506 -2.169", "H 1.918 0.749 -1.286", "H -0.997 -1.734 -2.119", "H -2.036 -0.847 -2.885", "H 0.205 -3.392 -1.089", "H -0.979 -1.179 0.217", "H 1.430 2.012 2.854", "H 1.102 0.576 2.247", "H -2.448 1.853 2.438", "H -0.994 1.334 2.595", "H 0.671 -1.482 2.236", "H 0.367 2.040 0.861"], "intermediate 1": ["O -1.715 1.679 1.253", "Ga -0.408 0.388 1.192", "O 0.427 -0.063 2.773", "O -1.201 -1.228 0.503", "N 0.981 0.924 -0.067", "Ga 2.412 -0.355 -0.452", "O -0.697 1.445 -2.430", "Cl 4.313 0.756 -0.675", "Cl 1.935 -1.555 -2.248", "O 2.554 -1.641 0.916", "O 2.839 -0.986 2.182", "O -2.448 2.917 -1.004", "O -1.599 -1.078 -2.055", "O 0.384 -3.210 1.029", "H -2.442 1.450 1.851", "H -0.128 -0.597 3.361", "H -1.372 -1.204 -0.501", "H 0.517 1.170 -0.961", "H 1.405 1.793 0.276", "H -0.521 1.789 -3.318", "H -1.349 2.067 -2.010", "H 1.230 -2.686 1.060", "H 1.930 -0.686 2.484", "H -2.209 2.495 -0.134", "H -2.220 3.853 -0.904", "H -1.285 -0.162 -2.276", "H -0.954 -1.668 -2.476", "H 0.256 -3.557 1.925", "H -0.635 -2.049 0.704"], "saddle 2": ["O 1.077 -1.961 -2.671", "Ga 0.584 -0.889 -1.256", "O -1.148 0.001 -1.542", "O -0.441 -2.373 -0.250", "N 1.543 -0.403 0.328", "Ga 0.432 -0.051 2.647", "O -0.050 -1.803 2.205", "Cl -0.863 0.143 4.537", "Cl 2.508 0.263 3.392", "O -0.386 1.469 1.830", "O 0.448 2.107 0.833", "O -2.526 0.319 0.627", "O 1.479 0.733 -2.343", "O -0.433 2.574 -1.726", "H 0.814 -2.879 -2.512", "H -1.735 0.013 -0.712", "H -0.389 -2.194 0.756", "H -1.378 -2.471 -0.483", "H 2.417 0.075 0.091", "H -0.666 -2.160 2.862", "H 1.849 -1.265 0.786", "H 0.957 1.332 0.489", "H -0.278 2.642 -0.755", "H -1.794 0.797 1.102", "H -2.668 -0.491 1.140", "H 1.567 0.529 -3.288", "H 0.957 1.569 -2.291", "H -0.823 3.411 -2.020", "H -1.054 0.962 -1.778"], "the products' complex": ["O 2.566 -1.933 0.534", "Ga 1.543 -0.474 0.977", "O 2.005 0.393 2.510", "O -0.300 -1.044 1.102", "N 1.543 0.650 -0.646", "Ga -1.325 2.661 1.250", "O -1.963 0.913 1.348", "Cl -2.995 4.108 1.232", "Cl 0.100 3.117 2.897", "O -0.273 2.759 -0.306", "O -1.086 2.758 -1.510", "O -2.234 0.326 -1.368", "O 1.685 -2.645 -1.919", "O -0.861 -2.123 -1.232", "H 2.583 -2.615 1.222", "H 1.456 1.182 2.657", "H -0.960 -0.280 1.251", "H -0.588 -1.517 0.259", "H 1.249 0.109 -1.465", "H 0.884 1.455 -0.540", "H -2.655 0.782 2.015", "H 2.474 1.027 -0.850", "H -1.426 1.821 -1.560", "H -2.313 0.431 -0.394", "H -1.724 -0.504 -1.475", "H 1.893 -3.566 -2.136", "H 2.082 -2.485 -1.022", "H 0.044 -2.380 -1.564", "H -1.404 -2.924 -1.269"]}, "run_times": ["search by a learned potential (OrbMol-v2) plus a model of solvation (29 atoms): 626 s on 32 vCPUs (Intel Xeon).", "convergence of saddles, with the descents to their ends, by B3LYP-D4 in C-PCM water, in PySCF, 5 runs (29 atoms): 886 to 1,192 s each on 16 vCPUs (AMD EPYC, Intel Xeon).", "relaxation of the lowest candidates by B3LYP-D4 in C-PCM water, in PySCF, 5 runs (29 atoms): 332 to 1,022 s each on 16 vCPUs (AMD EPYC, Intel Xeon).", "search by a learned potential (OrbMol-v2) plus a model of solvation, 10 runs (11 to 29 atoms): 32 to 1,372 s each on 16 vCPUs (AMD EPYC, Intel Xeon).", "vibrations by B3LYP-D4 in C-PCM water, in PySCF, 6 runs (29 atoms): 1,045 to 1,500 s each on 32 vCPUs (AMD EPYC, Intel Xeon).", "def2-TZVPD single points in PySCF, in four functionals in SMD water, and in ωB97M-V also in C-PCM and a vacuum, 10 runs (29 atoms): 832 to 1,450 s each on 8 vCPUs (AMD EPYC, Intel Xeon).", "relaxation of the lowest candidates by B3LYP-D4 in C-PCM water, in PySCF (16 atoms): 287 s on 8 vCPUs (AMD EPYC).", "vibrations by B3LYP-D4 in C-PCM water, in PySCF (16 atoms): 391 s on 16 vCPUs (AMD EPYC).", "relaxation of the lowest candidates by B3LYP-D4 in C-PCM water, in PySCF, 4 runs (4 to 13 atoms): 19 to 158 s each on 4 vCPUs (AMD EPYC, Intel Xeon).", "vibrations by B3LYP-D4 in C-PCM water, in PySCF, 4 runs (4 to 13 atoms): 13 to 186 s each on 4 vCPUs (AMD EPYC, Intel Xeon).", "search by a learned potential (OrbMol-v2) plus a model of solvation, 2 runs (4 to 9 atoms): 60 to 240 s each on 4 vCPUs (AMD EPYC).", "def2-TZVPD single points in PySCF, in four functionals in SMD water, and in ωB97M-V also in C-PCM and a vacuum, 5 runs (4 to 16 atoms): 22 to 517 s each on 4 vCPUs (AMD EPYC, Intel Xeon)."]}